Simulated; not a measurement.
{"formula": "Cu3AsSe4", "space_group": "I-42m", "property": "shifts of the vibrations at Γ with pressure", "method": {"name": "harmonic modes at Γ, from force constants by perturbation theory in r²SCAN, in cells with 2% less and more volume, with the shape and atoms relaxed", "program": "The DFT code, with our own scripts for the modes and their slopes", "known_error": "In our only test on a metal, Sb, the slope was nearly twice the measured one, while in 14 insulators without moments, half of 62 measured slopes, all under 10 cm⁻¹ per GPa, were met within 0.4."}, "notes": ["A Grüneisen parameter is −d ln ν/d ln V, and a slope is that times the frequency over the bulk modulus, both at zero pressure and 0 K.", "In our tests, two codes' Grüneisen parameters differed by up to 0.15 for lines above 170 cm⁻¹, and mostly by up to 0.4 for those from 90 to 150, and none under 90 was compared. For a line near 90 cm⁻¹ that pressure softens fast, they were −5.9 and −4.4.", "The k-points can move a metal's low modes far: in our tests a denser mesh raised one by half in one metal, and made a large imaginary one real in another.", "The remaining notes are on the crystal's structure and ground state.", "r²SCAN puts Cu's and Ag's filled d levels too high, so such a compound's gap is typically 0.6 to 1.1 eV too narrow, and can close."], "caution": "Some of these results are doubtful; see the notes after them.", "values": {"highest_mode_slope_cm-1_per_GPa": 5.0, "highest_mode_gruneisen_parameter": 1.52, "least_gruneisen_parameter_of_modes_from_50_cm-1": -1.8, "modes": [{"frequency_cm-1": 62, "symmetry": "E", "allowed_in": "Raman and infrared", "gruneisen_parameter": -1.8, "slope_cm-1_per_GPa": -1.6, "kinetic_energy_and_motion": "Cu 57%, Se 39%"}, {"frequency_cm-1": 75, "symmetry": "B1", "allowed_in": "Raman", "gruneisen_parameter": -0.3, "slope_cm-1_per_GPa": -0.4, "kinetic_energy_and_motion": "Cu 70%, Se 30%"}, {"frequency_cm-1": 85, "symmetry": "E", "allowed_in": "Raman and infrared", "gruneisen_parameter": -0.3, "slope_cm-1_per_GPa": -0.3, "kinetic_energy_and_motion": "Se 47%, Cu 36%, As 17%"}, {"frequency_cm-1": 95, "symmetry": "B2", "allowed_in": "Raman and infrared", "gruneisen_parameter": 0.1, "slope_cm-1_per_GPa": 0.1, "kinetic_energy_and_motion": "Cu 41%, Se 38%, As 21%"}, {"frequency_cm-1": 150, "symmetry": "E", "allowed_in": "Raman and infrared", "gruneisen_parameter": 2.5, "slope_cm-1_per_GPa": 5.4, "kinetic_energy_and_motion": "Cu 86%; stretches Cu–Se"}, {"frequency_cm-1": 150, "symmetry": "A1", "allowed_in": "Raman", "gruneisen_parameter": 1.9, "slope_cm-1_per_GPa": 4.2, "kinetic_energy_and_motion": "Se 100%"}, {"frequency_cm-1": 153, "symmetry": "B2", "allowed_in": "Raman and infrared", "gruneisen_parameter": 2.5, "slope_cm-1_per_GPa": 5.6, "kinetic_energy_and_motion": "Cu 75%, Se 24%; stretches Cu–Se"}, {"frequency_cm-1": 182, "symmetry": "A2", "allowed_in": "neither Raman nor infrared", "gruneisen_parameter": 1.67, "slope_cm-1_per_GPa": 4.4, "kinetic_energy_and_motion": "Se 100%"}, {"frequency_cm-1": 182, "symmetry": "B2", "allowed_in": "Raman and infrared", "gruneisen_parameter": 2.52, "slope_cm-1_per_GPa": 6.7, "kinetic_energy_and_motion": "Se 53%, Cu 46%; stretches Cu–Se"}, {"frequency_cm-1": 188, "symmetry": "A1", "allowed_in": "Raman", "gruneisen_parameter": 1.57, "slope_cm-1_per_GPa": 4.3, "kinetic_energy_and_motion": "Se 100%"}, {"frequency_cm-1": 189, "symmetry": "E", "allowed_in": "Raman and infrared", "gruneisen_parameter": 2.62, "slope_cm-1_per_GPa": 7.2, "kinetic_energy_and_motion": "Se 55%, Cu 42%; stretches Cu–Se"}, {"frequency_cm-1": 199, "symmetry": "E", "allowed_in": "Raman and infrared", "gruneisen_parameter": 2.44, "slope_cm-1_per_GPa": 7.0, "kinetic_energy_and_motion": "Se 56%, Cu 41%; stretches Cu–Se"}, {"frequency_cm-1": 213, "symmetry": "E", "allowed_in": "Raman and infrared", "gruneisen_parameter": 1.61, "slope_cm-1_per_GPa": 5.0, "kinetic_energy_and_motion": "As 59%, Se 35%; stretches As–Se"}, {"frequency_cm-1": 217, "symmetry": "B1", "allowed_in": "Raman", "gruneisen_parameter": 2.15, "slope_cm-1_per_GPa": 6.8, "kinetic_energy_and_motion": "Se 70%, Cu 30%; stretches Cu–Se"}, {"frequency_cm-1": 228, "symmetry": "B2", "allowed_in": "Raman and infrared", "gruneisen_parameter": 1.52, "slope_cm-1_per_GPa": 5.0, "kinetic_energy_and_motion": "As 64%, Se 31%; stretches As–Se"}], "bulk_modulus_GPa": 69, "percent_change_of_axes_for_1_percent_of_volume": {"a": 0.33, "c": 0.34}}, "structure": {"cell": {"a": 5.566, "c": 11.049}, "sites": [["Cu", "2a", 0, 0, 0], ["Cu", "4d", 0, 0.5, 0.25], ["As", "2b", 0, 0, 0.5], ["Se", "8i", 0.2462, 0.2462, 0.1289]], "relaxed_in": "r²SCAN", "starting_structure": "a calculated one from the Materials Project"}, "ground_state": {"method": "r²SCAN", "program": "dft", "energy_above_hull_meV_per_atom": 0, "magnetic_order": "none"}, "notes_on_the_results": {"notes": ["If it's really a metal, free electrons largely hide the infrared lines.", "A separate calculation of its harmonic spectrum, by frozen waves, found no imaginary mode at its own wavevectors.", "The remaining notes are on the crystal's structure and ground state.", "Learned potentials relaxed some other structures of this formula and put them higher, and DFT didn't calculate them, so one may still be lower."]}, "run_times": {"this_property": ["r²SCAN relaxation in a fixed cell, 5 runs (8 atoms, 600 k-points): from 10 s (1 step) to 17 s (2 steps) on 16 vCPUs (AMD EPYC), summing to 72 s.", "r²SCAN DFPT Γ-point phonons with their ground state, 3 runs (8 atoms, 600 k-points): 21 to 24 min each on 16 vCPUs (AMD EPYC), summing to 67 min.", "Together these used 18 vCPU-hours."]}}